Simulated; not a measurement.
{"formula": "Ba2Au4InSn3", "space_group": "P-4m2", "property": "Mössbauer parameters", "of": {"nucleus": "119Sn"}, "method": {"name": "r²SCAN", "program": "dft", "known_error": "In our tests its isomer shifts missed 27 measured ones by 0.12 mm/s on average, and its splittings were typically a quarter off, and too large for tin(II)."}, "notes": ["The parameters are for atoms at rest. Velocities are for the γ ray of 23.87 keV. The splitting has the sign of eQVzz, for the excited level's tabulated quadrupole moment Q of −132 mb (Stone, IAEA, INDC(NDS)-0833, 2021). A site's number counts its element's sites in the structure's order.", "The isomer shift is against CaSnO₃ or SnO₂, from the density at the nucleus by a straight line that is fitted to the measured shifts of 27 sites. How well it ranks similar crystals hasn't been tested.", "Spin–orbit coupling is left out, which can move the gradients at and beside Au, In and Sn. In our tests it moved some heavy elements' by next to nothing, and Bi's in Bi₂Se₃ by over half."], "values": {"sites": {"Sn1": {"isomer_shift_mm_per_s": 2.11, "quadrupole_splitting_mm_per_s": 0.72, "Vzz_1e21_V_per_m2": -8.74, "asymmetry": 0, "Vzz_axis": "along c"}, "Sn2": {"isomer_shift_mm_per_s": 1.97, "quadrupole_splitting_mm_per_s": -0.27, "Vzz_1e21_V_per_m2": 3.14, "asymmetry": 0.5, "Vzz_axis": "along c (towards a neighbouring Au)"}}, "mean_isomer_shift_mm_per_s": 2.02}, "structure": {"cell": {"a": 4.828, "c": 11.271}, "sites": [["Ba", "2g", 0, 0.5, 0.2419], ["Au", "1a", 0, 0, 0], ["Au", "1b", 0.5, 0.5, 0], ["Au", "2g", 0, 0.5, 0.631], ["In", "1c", 0.5, 0.5, 0.5], ["Sn", "1d", 0, 0, 0.5], ["Sn", "2g", 0, 0.5, 0.8753]], "relaxed_in": "r²SCAN", "starting_structure": "a calculated one from the Alexandria database"}, "ground_state": {"method": "r²SCAN", "program": "dft", "energy_above_hull_meV_per_atom": 0, "magnetic_order": "none"}, "notes_on_the_results": {"notes": ["By Löwdin's projections, Sn1's valence shell holds 1.49 s and 2.78 p electrons, of which the p orbital along the axis of Vzz holds 1.03 electrons, and the two across it 0.88 each on average; Sn2's valence shell holds 1.51 s and 2.97 p electrons, of which the p orbital along the axis of Vzz holds 0.96 electrons, and the two across it 1.00 each on average. These counts move charge from anions to cations, so they compare only between sites with like neighbours, and to about 0.03 electron. In our tests an imbalance of under 0.2 electron followed the gradient poorly. In a few test crystals an s electron was worth about +3.6 mm/s of shift, and a p electron −0.4."]}, "run_times": {"this_property": ["r²SCAN single point with electric field gradients, 2 runs (10 atoms): 16 s (726 k-points) and 35 s (1,440 k-points) on 16 vCPUs.", "r²SCAN single point (10 atoms, 300 k-points): 43 s on 4 vCPUs (AMD EPYC).", "Together these used 16 vCPU-minutes."]}}